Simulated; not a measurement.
{"material": "amorphous Si₆₃P₂₅Y₁₂ oxide", "family": "silicate glasses and oxynitrides", "design": {"base": "Si", "second": "Y", "second_percent": 12, "third": "P", "third_percent": 25, "fourth": null, "fourth_percent": 0, "nitrogen": 0}, "nominal_atomic_percent": {"O": 67.37, "P": 8.16, "Si": 20.55, "Y": 3.92}, "method": "One cell of this glass, which learned potentials quenched from the melt and DFT then relaxed. One cell's values scatter about the glass's. Springs kept the hot anions from pairing. So fast a quench leaves more disorder than a real glass has, and the composition may really crystallise or unmix. VASP then calculated the cells in r²SCAN+rVV10 at one k-point, without spin. A cell counts as relaxed if no force is over 0.15 eV/Å. A learned potential proposes how the ions follow a strain or a field, and directions in which it slides are pinned. That can leave one cell's modulus a fifth too high. The moduli are Voigt's averages, an upper bound. Neighbours are counted within 1.32 times the cation's usual distance to its three nearest anions, and their means are over the cations. The mean bond length averages each kind of bond's median. The formation energy is from the elements' crystals and molecules, whose runs had their own cutoff and k-meshes, with no correction. The electrons' responses are plain r²SCAN's. The spectrum is of independent electrons on a finer mesh, with the empty bands raised by HSE06's shift. Tauc's line is fitted where α is 30,000 to 200,000 per cm, and no gap is given where it ends well below the cells' lowest transitions. The index is at 633 nm, from ε∞ in a finite field, with that spectrum's dispersion.", "check_against_measurements": {"summary": "Against measurements on dense films and bulk glasses of oxides and oxynitrides, this method's mean error, and its root-mean-square error in a change, were: density 1% low and 5% (45 cases); Young's modulus 18% low and 21% (29 cases); index 1% high and 3% (34 cases); dielectric constant κ 3% low and 37% (76 cases); Tauc gap 13% low and 23% (31 cases, and 1 with no value). Over amorphous materials of all sorts, they were 1% high and 2% for 50 bond lengths, and 1% high and 13% for 53 coordination numbers. No formation energy or thermal conductivity was compared.", "properties": {"density": {"bar": "met", "least_change_taken_as_resolved": "12%"}, "Young's modulus": {"bar": "missed, with an error in a change of 21% (23% among films), against a bar of 11% and 64% for predicting no change", "least_change_taken_as_resolved": "26%"}, "refractive index": {"bar": "missed, with an error in a change of 4.1% among films, against a bar of 3.5% and 19% for predicting no change", "least_change_taken_as_resolved": "7%"}, "dielectric constant κ": {"bar": "missed, with an error in a change of 37% (45% among films), against a bar of 15% and 90% for predicting no change", "least_change_taken_as_resolved": "57%"}, "Tauc gap": {"bar": "missed, with an error in a change of 23%, against a bar of 9% and 39% for predicting no change", "least_change_taken_as_resolved": "26%"}, "mean bond length": {"bar": "missed, with an error in a change of 2.7% among films, against a bar of 2% and 22% for predicting no change", "least_change_taken_as_resolved": "4%"}, "mean coordination number": {"bar": "missed, with an error in a change of 13% (15% among films), against a bar of 10% and 69% for predicting no change", "least_change_taken_as_resolved": "17%"}}}, "atoms_in_the_cell": {"O": 68, "P": 8, "Si": 21, "Y": 4}, "density_g_per_cm3": 2.606, "youngs_modulus_gpa": 60.537, "mean_coordination": 4.212, "mean_bond_length_angstrom": 1.704, "formation_energy_ev_per_atom": -2.895, "static_dielectric_constant": 4.894, "refractive_index": 1.529, "tauc_gap_ev": 7.218, "bulk_modulus_gpa": 36.51, "shear_modulus_gpa": 24.736, "electronic_dielectric_constant": 2.31, "hse06_gap_between_levels_at_gamma_ev": 6.285, "failures": [], "structure_from_the_learned_potential": {"cubic_cell_side_angstrom": 11.312, "positions_angstrom": {"O": [[9.853, 0.66, 2.676], [2.41, 3.167, 9.175], [10.158, 3.367, 1.925], [1.059, 3.948, 0.907], [5.127, 1.202, 6.484], [0.462, 2.563, 7.574], [7.43, 4.143, 9.426], [0.646, 6.241, 10.609], [7.329, 8.035, 10.447], [9.221, 9.432, 5.365], [0.798, 1.976, 2.45], [9.745, 4.144, 8.149], [6.432, 10.372, 5.785], [0.774, 8.6, 4.046], [7.28, 1.198, 2.191], [9.246, 7.807, 3.093], [9.757, 8.183, 10.861], [8.779, 8.502, 8.472], [11.122, 10.712, 7.512], [0.617, 9.911, 1.868], [7.05, 7.22, 1.689], [7.034, 8.276, 4.263], [6.047, 7.931, 6.581], [8.592, 3.64, 5.15], [9.965, 1.923, 9.398], [5.058, 10.697, 11.092], [0.715, 9.826, 10.029], [3.368, 1.183, 0.225], [9.171, 5.733, 1.483], [8.88, 6.306, 9.468], [7.804, 5.613, 3.68], [5.029, 8.147, 0.407], [8.221, 1.066, 4.647], [3.943, 8.792, 9.489], [4.648, 10.118, 7.54], [7.668, 3.487, 1.052], [0.705, 11.148, 4.023], [4.677, 5.763, 6.313], [2.731, 1.505, 6.981], [3.47, 7.892, 7.23], [4.952, 11.131, 3.177], [4.796, 4.14, 9.432], [6.111, 6.196, 8.454], [2.93, 5.103, 10.952], [2.709, 9.971, 3.196], [5.768, 1.795, 0.112], [6.099, 5.799, 11.022], [10.688, 2.035, 4.714], [8.313, 1.286, 11.093], [2.057, 6.191, 5.762], [9.666, 4.189, 10.789], [10.0, 5.893, 5.153], [0.665, 4.317, 3.389], [7.102, 0.07, 8.03], [1.497, 0.716, 9.16], [2.708, 9.499, 0.346], [9.324, 1.798, 6.894], [8.103, 10.178, 3.04], [9.333, 10.842, 9.654], [3.372, 11.244, 5.227], [4.555, 1.067, 9.287], [10.74, 0.772, 0.086], [2.891, 5.577, 8.273], [7.442, 5.679, 6.246], [2.24, 9.857, 7.901], [4.482, 9.073, 4.652], [3.658, 2.467, 4.805], [1.453, 6.514, 1.687]], "P": [[3.584, 9.161, 8.051], [0.38, 3.486, 2.199], [1.133, 9.825, 3.296], [9.608, 0.774, 10.4], [3.744, 1.419, 5.801], [4.646, 0.899, 10.748], [3.996, 10.426, 4.008], [8.75, 7.832, 9.805]], "Si": [[3.207, 6.265, 6.835], [11.139, 1.105, 3.496], [1.837, 2.024, 8.231], [9.171, 2.183, 5.32], [7.227, 1.939, 0.78], [6.375, 7.294, 0.245], [5.869, 11.184, 7.113], [8.538, 5.268, 5.103], [8.306, 0.433, 3.145], [10.228, 2.608, 7.979], [8.951, 4.705, 9.435], [1.538, 5.516, 0.407], [9.109, 4.212, 0.976], [8.28, 6.617, 2.522], [8.518, 8.962, 4.038], [6.109, 6.339, 6.849], [4.164, 9.327, 11.069], [0.902, 10.544, 8.611], [3.227, 4.53, 9.464], [6.003, 8.895, 5.307], [6.099, 5.05, 9.588]], "Y": [[8.975, 10.378, 7.382], [0.582, 6.365, 4.237], [0.525, 8.175, 0.192], [1.502, 0.104, 0.203]]}}, "structure_relaxed_by_dft": {"cubic_cell_side_angstrom": 11.328, "positions_angstrom": {"O": [[9.864, 0.652, 2.671], [2.422, 3.168, 9.177], [10.164, 3.367, 1.919], [1.043, 3.956, 0.916], [5.118, 1.208, 6.492], [0.463, 2.558, 7.585], [7.446, 4.146, 9.434], [0.632, 6.249, 10.63], [7.345, 8.049, 10.452], [9.222, 9.469, 5.367], [0.787, 1.986, 2.457], [9.765, 4.152, 8.155], [6.416, 10.4, 5.783], [0.75, 8.608, 4.051], [7.295, 1.191, 2.174], [9.258, 7.824, 3.099], [9.767, 8.189, 10.867], [8.803, 8.509, 8.483], [11.143, 10.726, 7.534], [0.624, 9.919, 1.876], [7.077, 7.241, 1.683], [7.039, 8.297, 4.27], [6.072, 7.949, 6.596], [8.612, 3.647, 5.154], [9.976, 1.922, 9.404], [5.087, 10.715, 11.094], [0.721, 9.838, 10.051], [3.385, 1.171, 0.196], [9.184, 5.737, 1.487], [8.886, 6.315, 9.488], [7.816, 5.63, 3.688], [5.048, 8.164, 0.395], [8.228, 1.068, 4.642], [3.959, 8.825, 9.504], [4.651, 10.137, 7.548], [7.674, 3.494, 1.043], [0.694, 11.154, 4.022], [4.692, 5.783, 6.328], [2.728, 1.471, 6.999], [3.495, 7.908, 7.263], [4.938, 11.103, 3.155], [4.805, 4.147, 9.462], [6.128, 6.205, 8.468], [2.916, 5.104, 10.97], [2.694, 9.963, 3.235], [5.789, 1.785, 0.082], [6.13, 5.812, 11.035], [10.694, 2.026, 4.721], [8.346, 1.307, 11.11], [2.069, 6.22, 5.789], [9.685, 4.198, 10.799], [10.01, 5.909, 5.161], [0.635, 4.323, 3.394], [7.121, 0.07, 8.028], [1.503, 0.713, 9.178], [2.726, 9.53, 0.352], [9.335, 1.8, 6.903], [8.11, 10.188, 3.034], [9.337, 10.865, 9.68], [3.385, 11.261, 5.226], [4.576, 1.054, 9.283], [10.769, 0.784, 0.069], [2.91, 5.593, 8.297], [7.462, 5.688, 6.262], [2.252, 9.866, 7.926], [4.476, 9.083, 4.678], [3.619, 2.478, 4.841], [1.43, 6.521, 1.697]], "P": [[3.598, 9.182, 8.067], [0.365, 3.493, 2.205], [1.124, 9.828, 3.305], [9.627, 0.782, 10.414], [3.735, 1.417, 5.816], [4.666, 0.893, 10.744], [3.992, 10.425, 4.016], [8.762, 7.839, 9.813]], "Si": [[3.225, 6.284, 6.861], [11.147, 1.101, 3.499], [1.842, 2.019, 8.241], [9.175, 2.183, 5.327], [7.237, 1.944, 0.768], [6.395, 7.31, 0.241], [5.871, 11.211, 7.123], [8.548, 5.274, 5.11], [8.312, 0.429, 3.139], [10.243, 2.61, 7.987], [8.969, 4.713, 9.443], [1.528, 5.521, 0.413], [9.117, 4.217, 0.97], [8.297, 6.629, 2.526], [8.524, 8.98, 4.041], [6.128, 6.351, 6.861], [4.181, 9.349, 11.086], [0.912, 10.555, 8.63], [3.234, 4.534, 9.484], [6.008, 8.912, 5.319], [6.114, 5.055, 9.602]], "Y": [[9.001, 10.385, 7.401], [0.591, 6.367, 4.271], [0.51, 8.182, 0.194], [1.514, 0.103, 0.207]]}}, "run_times": ["melt and quench on the learned potential PET-MAD-S 1.6 (with VASP's single points, to correct its pressure), 6 runs (98 to 101 atoms): 3,798 to 5,351 s each on 4 vCPUs (Intel Xeon).", "r²SCAN+rVV10 relaxation in VASP, 6 runs (98 to 101 atoms): 334 to 655 s each on 16 vCPUs (AMD EPYC, Intel Xeon).", "r²SCAN response to a field in VASP, 4 runs (98 to 101 atoms): 785 to 2,139 s each on 16 vCPUs (AMD EPYC, Intel Xeon).", "r²SCAN+rVV10 force constants in VASP, 4 runs (98 to 101 atoms): 481 to 1,656 s each on 16 vCPUs (AMD EPYC, Intel Xeon).", "r²SCAN+rVV10 elastic constants in VASP, 6 runs (98 to 101 atoms): 756 to 1,410 s each on 16 vCPUs (AMD EPYC, Intel Xeon).", "HSE06 levels in VASP, 4 runs (98 to 101 atoms): 105 to 289 s each on 16 vCPUs (AMD EPYC, Intel Xeon).", "r²SCAN optical spectrum in VASP, 4 runs (98 to 101 atoms): 395 to 643 s each on 16 vCPUs (AMD EPYC, Intel Xeon).", "r²SCAN response to a field in VASP (again, by damped steps, as the Born charges had missed their sum rule), 3 runs (98 to 101 atoms): 1,136 to 1,447 s each on 16 vCPUs (AMD EPYC, Intel Xeon)."]}